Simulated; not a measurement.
{"formula": "YGe2", "space_group": "Cm", "property": "relaxed structure and formation energy", "method": {"name": "r²SCAN", "program": "dft", "known_error": "On alloys and other crystals with few anions or none in our tests, it missed measured formation enthalpies by 0.05 eV per atom and volumes by 1.5% on average. Its competing phases and elements may have used any of our builds. Put on one zero, their energies agreed within 0.13 meV per atom in nine of ten, but about one magnetic run in fifty ended in another state."}, "notes": ["The hull is built from a list of measured and predicted phases of these elements, in the same method. Most of those were relaxed by a learned potential and then loosely by DFT, which in a few left the potential's cell as it was.", "In our tests the cohesive energies of 22 transition metals missed by 0.4 eV per atom on average, and a compound carries its elements' errors in proportion.", "The states at the Fermi level are averaged over about 0.1 eV.", "A label such as Y1 counts that element's sites, in the structure's order.", "The formation energy is relative to hcp Y (ferromagnetic in r²SCAN, unlike the real metal; the moments lower that metal by about 40 meV per Y atom) and diamond Ge."], "structure": {"cell": {"a": 10.853, "b": 4.005, "c": 6.037, "beta": 95.66}, "sites": [["Y", "2a", 0, 0, 0], ["Y", "2a", 0.2966, 0, 0.4664], ["Ge", "2a", -0.0077, 0, 0.505], ["Ge", "2a", 0.2906, 0, 0.9729], ["Ge", "2a", 0.6, 0, 0.3546], ["Ge", "2a", 0.6695, 0, 0.803]], "relaxed_in": "r²SCAN", "before_relaxation": {"source": "a calculated one from the Alexandria database", "space_group": "Cm", "cell": {"a": 10.805, "b": 4.055, "c": 6.002, "beta": 94.13}, "sites": [["Y", "2a", 0, 0, 0], ["Y", "2a", 0.3027, 0, 0.4762], ["Ge", "2a", 0.0015, 0, 0.5065], ["Ge", "2a", 0.2936, 0, 0.9835], ["Ge", "2a", 0.6118, 0, 0.3322], ["Ge", "2a", 0.6705, 0, 0.7982]]}}, "values": {"formation_energy_eV_per_atom": -0.61, "energy_above_hull_meV_per_atom": 79, "cohesive_energy_eV_per_atom": 4.57, "band_gap_eV": 0.0, "states_at_fermi_level_per_eV_per_atom": 0.16, "unenhanced_sommerfeld_coefficient_mJ_per_K2_per_mol_of_atoms": 0.38, "density_g_per_cm3": 5.96, "volume_Å3_per_atom": 21.76, "magnetic_order": "none", "dimensions_of_bonding": 3, "is_polar": true, "nearest_neighbours_Å": {"Ge–Ge": 2.53, "Y–Ge": 2.91}, "neighbours": {"Y1": "9 Ge at 2.98 to 3.17 Å [1 more Ge at 3.67 Å]", "Y2": "10 Ge at 2.91 to 3.43 Å", "Ge1": "2 Ge at 2.53 Å (105° apart) and 4 Y (2 at 2.91, 1 at 2.98 and 1 at 3.06 Å) [1 more Y at 3.33 Å]", "Ge2": "2 Ge at 2.55 Å (103° apart) and 5 Y at 2.97 to 3.17 Å", "Ge3": "3 Ge (2 at 2.53 and 1 at 2.74 Å) and 4 Y (2 at 2.96 and 2 at 3.05 Å) [1 more Y at 3.43 Å]", "Ge4": "3 Ge (2 at 2.55 and 1 at 2.74 Å) and 4 Y (2 at 3.04 and 2 at 3.25 Å) [2 more Ge at 3.20 Å]"}, "lowest_mixture_of_other_formulas": [{"formula": "Y3Ge5", "space_group": "Fdd2", "share_of_atoms": 0.889, "formation_energy_eV_per_atom": -0.774, "structure_is_from": "the Materials Project"}, {"formula": "Ge", "share_of_atoms": 0.111}], "energy_above_that_mixture_meV_per_atom": 79}, "measured": ["Measured on Ge2Y (Cc (tetragonal), I41/amd): band gap 0 eV (a metal, no gap).", "Measured on Ge2Y (phase not stated): band gap 0 eV (a metal, no gap)."], "notes_on_the_results": {"notes": ["DFT reaches this structure both by itself and after a learned potential has taken the relaxation's first steps. No distortion of lower symmetry was looked for, except any that an order of spins or orbitals brings, so the crystal may be unstable against one.", "Another structure of this formula, one built by analogy with a form of TmGe₂, in space group Cmcm, lies 45 meV per atom below the crystal. That structure has a formation energy of −0.655 eV per atom and 21.5 Å³ per atom, and is listed with 6 atoms in its primitive cell. On its own mesh of k-points, that structure's gap is zero in r²SCAN.", "No lower state came from starting with parallel spins.", "Its electrons could fill whole bands, but these overlap the next by at least 0.77 eV."]}, "run_times": {"relaxation_and_ground_state": ["The learned potential PET-MAD, first guess at the structure, which DFT may not use (6 atoms): 8 s on 4 vCPUs (AMD EPYC).", "r²SCAN single point, 6 runs (6 atoms): from 17 s (288 k-points, light settings) to 33 s (672 k-points) on 4 vCPUs (Intel Xeon), summing to 2.6 min.", "r²SCAN relaxation (6 atoms, 288 k-points, 8 steps): 18 s on 16 vCPUs (Intel Xeon).", "r²SCAN relaxation (6 atoms, 120 k-points, 6 steps): 26 s on 4 vCPUs (Intel Xeon).", "r²SCAN single point with band energies (6 atoms, 360 k-points, bands at 477 k-points): 24 s on 16 vCPUs (Intel Xeon).", "Together these used 24 vCPU-minutes."]}}